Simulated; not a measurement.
{"formula": "Na2TlCrF8", "space_group": "Cmmm", "property": "electric field gradients and quadrupole couplings", "method": {"name": "r²SCAN+U (U = 1 eV on Cr)", "program": "dft", "known_error": "In our tests on 74 crystals, none a known magnet or with a U, 83 quadrupole couplings lay typically 10% from the measured ones, but small ones can be far off, and in four salts with nearly degenerate d orbitals Fe's Mössbauer splittings were mostly 1.6 to 3 times too large."}, "notes": ["The gradients are for atoms at rest. Vzz is the tensor's principal value of largest size. A coupling is the size of eQVzz/h, for the isotope's tabulated quadrupole moment Q (Stone, IAEA, INDC(NDS)-0833, 2021). A site's number counts its element's sites in the structure's order.", "Spin–orbit coupling is left out, which can move the gradients at and beside Tl. In our tests it moved some heavy elements' by next to nothing, and Bi's in Bi₂Se₃ by over half.", "We haven't compared a gradient at Tl with measurement, so the known error doesn't cover it.", "The gradients are those of the magnetic state, whose order, uneven filling of the orbitals or slight distortion can give a site a gradient or an asymmetry that the structure's symmetry forbids. Where it makes a site's atoms differ, the largest is given. An NQR line leaves out the hyperfine field of that order, which would split it.", "The remaining notes are on the crystal's structure and ground state.", "In our tests on five chlorides and bromides, the gap in r²SCAN with a U was up to 1.5 eV too narrow. We have tested no fluoride, whose gap may be several eV too narrow.", "r²SCAN+U can choose the wrong magnetic order, or give one to a crystal that really has none."], "caution": "Some of these results are doubtful; see the notes after them.", "values": {"sites": {"Na": {"Vzz_1e21_V_per_m2": 0.42, "asymmetry": 0.34, "Vzz_axis": "along b (towards a neighbouring F)", "isotope": "23Na", "quadrupole_coupling_size_MHz": 1.05, "highest_NQR_line_MHz": 0.537}, "Tl": {"Vzz_1e21_V_per_m2": 33.4, "asymmetry": 0.76}, "Cr": {"Vzz_1e21_V_per_m2": -6.31, "asymmetry": 0.22, "isotope": "53Cr", "quadrupole_coupling_size_MHz": 22.9, "highest_NQR_line_MHz": 11.5}, "F1": {"Vzz_1e21_V_per_m2": 14.2, "asymmetry": 0.01}, "F2": {"Vzz_1e21_V_per_m2": 9.06, "asymmetry": 0.17}, "F3": {"Vzz_1e21_V_per_m2": -8.83, "asymmetry": 0.83}}}, "structure": {"cell": {"a": 6.944, "b": 7.16, "c": 6.649}, "sites": [["Na", "4k", 0, 0, 0.2678], ["Tl", "2b", 0.5, 0, 0], ["Cr", "2c", 0.5, 0, 0.5], ["F", "4g", 0.202, 0, 0], ["F", "4h", 0.2297, 0, 0.5], ["F", "8n", 0, 0.3203, 0.2801]], "relaxed_in": "r²SCAN+U (U = 1 eV on Cr)", "starting_structure": "a calculated one from the Alexandria database"}, "ground_state": {"method": "r²SCAN+U", "program": "dft", "energy_above_hull_meV_per_atom": 24, "magnetic_order": "antiferromagnetic", "kind_of_order_is_decided_in_this_method": false}, "notes_on_the_results": {"notes": ["Where the asymmetry is near 1, Vzz's sign and axis say little.", "The remaining notes are on the crystal's structure and ground state.", "The magnetic order is undecided, since the lowest states are too close to rank with confidence.", "The gap depends on the order: in r²SCAN+U and on the same k-points, another state, with a net moment of 3.0 μB per formula unit, has a gap that is 0.08 eV narrower."]}, "run_times": {"this_property": ["r²SCAN+U single point with electric field gradients (24 atoms, 128 k-points, spin-polarised): 24 s on 16 vCPUs (Intel Xeon)."]}}